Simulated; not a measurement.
{"formula": "LaRu2", "space_group": "Fd-3m", "property": "relaxed structure and ground state", "method": {"name": "PBE0", "program": "dft", "in_general": "The crystal is relaxed with density functional theory in a plane-wave PAW code, using PBE0, a hybrid functional with a quarter of exact exchange, with spin. DFT starts from a learned potential's guess (PET-MAD or PET-OMat) where that lies near the starting structure, and from the starting structure too where the guess goes far. A few collinear magnetic orders are tried wherever a moment survives, and the relaxation keeps the starting symmetry unless such an order lowers it. All this is at 0 K, for perfectly ordered crystals, without zero-point energy, spin–orbit coupling, a Hubbard U or long-range dispersion forces. Here r²SCAN relaxes each crystal first and searches its magnetic orders. PBE0 then relaxes it again on a coarser k-mesh, and its energy is corrected to the usual mesh by the change that r²SCAN shows between the two. In HSE06, where we tested it, that leaves an error of about 2 meV per atom in an insulator, and up to 20 in a metal. Where both functionals give a crystal no moments and a gap of over 0.15 eV, and r²SCAN shows that the coarser mesh displaces its structure, that is corrected in the same way."}, "notes": ["PBE0 began from r²SCAN's result, and ran on a coarser k-mesh. Its energy is corrected to the usual mesh by the change that r²SCAN shows between the two, which in a metal leaves it uncertain by 5 to 20 meV per atom."], "caution": "Some of these results are doubtful; see the notes after them.", "values": {"volume_Å3_per_atom": 18.65, "density_g_per_cm3": 10.12, "formation_energy_eV_per_atom": -0.124, "band_gap_eV": 0.0, "magnetic_order": "none"}, "structure": {"origin_choice": 2, "cell": {"a": 7.649}, "sites": [["La", "8a", 0.125, 0.125, 0.125], ["Ru", "16d", 0.5, 0.5, 0.5]], "relaxed_in": "PBE0", "starting_structure": "a measured one from the Crystallography Open Database", "before_relaxation": {"space_group": "Fd-3m", "origin_choice": 2, "cell": {"a": 7.71}, "sites": [["La", "8a", 0.125, 0.125, 0.125], ["Ru", "16d", 0.5, 0.5, 0.5]]}}, "measured": ["Measured at an unlisted temperature: a = 7.710 Å (Dewees et al., Journal of the Less-Common Metals 86, L9, 1982; COD 1523459). The relaxed volume is 2.4% smaller."], "notes_on_the_results": {"notes": ["Relaxed LaRu₂: space group Fd-3m, 6 atoms in the primitive cell, 18.65 Å³ per atom, 10.12 g/cm³", "Neighbours: La has 12 Ru at 3.17 Å and 4 La at 3.31 Å. Ru has 6 Ru at 2.70 Å and 6 La at 3.17 Å [icosahedron].", "Formation energy: −0.124 eV per atom, from double hcp La (space group P6_3/mmc) and hcp Ru (space group P6_3/mmc).", "Magnetism: no moments. r²SCAN puts a state with moments lower, but this is the lowest that PBE0 reached.", "A second start, with a U on the open shells, didn't converge in at least one of the states that were compared. So a lower state may have been missed, which can lie 0.2 eV per atom below this one.", "r²SCAN had relaxed the crystal to 18.93 Å³ per atom.", "Band gap (PBE0): none, so it is a metal."]}, "run_times": {"this_calculation": ["r²SCAN single point, 15 runs: from 3 s (6 atoms, 128 k-points) to 53 s (12 atoms, 216 k-points, spin-polarised, light settings) on 4 vCPUs, summing to 3.5 min.", "r²SCAN single point, 4 runs (12 atoms, spin-polarised): from 8 s (256 k-points, light settings) to 23 s (512 k-points) on 16 vCPUs (AMD EPYC), summing to 55 s.", "r²SCAN relaxation, 2 runs (6 atoms, 7×7×7 k-mesh, spin-polarised): 11 s (4 steps) and 13 s (5 steps) on 4 vCPUs (AMD EPYC).", "r²SCAN relaxation (12 atoms, 512 k-points, spin-polarised, 9 steps): 58 s on 16 vCPUs (AMD EPYC).", "PBE0 single point, 5 runs: from 54 s (6 atoms, 128 k-points) to 13 min (12 atoms, 64 k-points, spin-polarised) on 16 vCPUs, summing to 28 min.", "PBE0 single point, with its SCF unconverged, 2 runs (12 atoms, 64 k-points, spin-polarised): 2.2 to 4.0 min each on 16 vCPUs (Intel Xeon).", "PBE0 relaxation, 2 runs: 98 s (6 atoms, 128 k-points, 4 steps) and 27 min (12 atoms, 64 k-points, spin-polarised, 6 steps) on 16 vCPUs (Intel Xeon).", "Together these used 17 vCPU-hours."]}}